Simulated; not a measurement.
{"formula": "La3Ni2Pt2Ge4", "space_group": "Immm", "property": "vacancy", "of": {"defect": "Ge vacancy", "site": ["Ge", "4i", 0, 0, 0.4489], "charge": 0}, "method": {"name": "r²SCAN supercell, relaxed in a fixed cell", "program": "dft", "known_error": "In 25 pure metals the vacancy's energy was 0.3 eV from the measured one on average and up to 1.1 eV off; no alloy or metallic compound was checked, and of magnetic compounds only two oxides, whose O vacancies were 0.3 and 0.9 eV too high."}, "notes": ["It is in a supercell of 55 atoms that repeats every 9.5 Å.", "In the compound the chemical potential of Ge is at most its element's, and wherever it is lower, the vacancy costs less by as much.", "An element's sites are numbered in the order in which the structure lists them.", "The values leave out spin–orbit coupling."], "structure": {"cell": {"a": 4.203, "b": 4.325, "c": 24.58}, "sites": [["La", "2a", 0, 0, 0], ["La", "4j", 0.5, 0, 0.3479], ["Ni", "4i", 0, 0, 0.2493], ["Pt", "4j", 0.5, 0, 0.1009], ["Ge", "4i", 0, 0, 0.4489], ["Ge", "4j", 0.5, 0, 0.2042]], "relaxed_in": "r²SCAN", "starting_structure": "a calculated one from the Open Quantum Materials Database"}, "values": {"formation_energy_with_its_atom_put_in_its_element_eV": 2.03, "the_same_with_no_atom_moved_eV": 2.15, "element_as": "Ge (space group Fd-3m)", "change_of_net_moment_muB": 0.0}, "ground_state": {"method": "r²SCAN", "program": "dft", "energy_above_hull_meV_per_atom": 9, "magnetic_order": "none"}, "notes_on_the_results": {"notes": ["Of the sites that DFT relaxed, the cheapest is Ge1.", "Relaxing moves the nearest atoms: 2 Pt by 0.10 Å outwards on average; 1 Ge by 0.06 Å inwards.", "The vacancy is set against the supercell relaxed without it, which lies 0.02 eV under the undistorted crystal. A learned potential (PET-OMat) gave DFT its first guesses, and found no other low minimum by pushing the atoms around this vacancy. Also relaxed: Ge2 from a pushed guess, 0.22 eV higher (its largest move is Pt's 2.80 Å and its shortest new contact is Ni–Pt at 2.68 Å); Ge2 from its first guess, 0.31 eV higher (its largest move is Ni's 0.64 Å and its shortest new contact is Ni–Ni at 2.59 Å). That comparison is only on the relaxation's coarser k-points."]}, "run_times": {"this_property": ["The learned potential PET-OMat, relaxations of a supercell with a vacancy (54 atoms, 2 defect positions): 48 s on 16 vCPUs (AMD EPYC).", "r²SCAN relaxation in a fixed cell, 5 runs (18 k-points): from 2.2 min (54 atoms, 6 steps) to 6.3 min (54 atoms, 10 steps) on 16 vCPUs (Intel Xeon), summing to 16 min.", "r²SCAN single point, 13 runs: from 59 s (54 atoms, 18 k-points) to 9.5 min (55 atoms, 144 k-points) on 16 vCPUs (Intel Xeon), summing to 44 min.", "r²SCAN single point (11 atoms, 90 k-points): 46 s on 4 vCPUs (Intel Xeon).", "Together these used 16 vCPU-hours.", "Its runs, timed or not, include those on the perfect crystal, but not any shared ones behind its element's energy."]}}